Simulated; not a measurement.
{"material": "rutile TiO₂, as a (101) film clamped to the lattice of WO₂", "wanted": "its permittivity, soft modes and gap, as a capacitor's dielectric", "series": ["rutile TiO₂, as a (hkl) film clamped to the lattice of WO₂: the film's plane changes", "rutile TiO₂, as a (101) film clamped to the lattice of an electrode: the electrode changes", "rutile TiO₂, as a (101) film strained towards the lattice of WO₂: the share of the misfit changes"], "method": "Plane-wave PAW DFT in VASP 6.6.1 (a patched build, r10), at 0 K and without spin, in a neutral periodic cell, Ti₈O₁₆. It has a cutoff of 600 eV, mostly the GW potentials, a correction for Pulay stress, and 16 k-points, moved a quarter of a step off Γ. The learned potential PET-MAD searched for distortions from 33 shaken starts, and PBEsol relaxed its lowest 3 minima and went on from the lowest. Each functional relaxed the atoms and the lattice itself, and went on downhill wherever a vibration at Γ was unstable, alone or with a strain, whose stiffness was taken from the learned potential. So only distortions with this cell's period were tried. The film is a bulk cell with no surfaces, which can stretch and shear out of its plane. Its strain is counted from the stress-free cell's lattice in the same functional, made tetragonal at its own volume, and is positive in tension. The electrode gives only its lattice, which is relaxed in that functional without spin, in a cell that lets its W atoms pair. The misfit is between the two crystals' lattices, each averaged to its ideal phase's symmetry. Force constants are by central differences: along all 69 directions in PBEsol, and along the soft and polar ones (12 in r²SCAN+rVV10 and 11 in the LDA) in the others, with PBEsol's between the rest. Optical permittivities and Born charges are by perturbation theory, which VASP doesn't have for meta-GGAs. So each permittivity that is labelled r²SCAN+rVV10 has that functional's structure and forces, but PBEsol's optical part and Born charges on that structure. For fields of 1 MV/cm, the atoms are relaxed at fixed strain under the field's forces on their zero-field Born charges, with the symmetry that the field leaves. Gaps are on a finer mesh through Γ. A hybrid's is for the r²SCAN+rVV10 structure, as PBEsol's gap there plus the hybrid's change from it on a coarse mesh. The dielectric-dependent hybrid is PBE0 with its share of exact exchange set to 1 over PBEsol's mean optical permittivity there.", "definitions": "Permittivities are relative and at fixed strain, for one domain with classical ions at 0 K, and have no part from moving walls, hopping defects or carriers. a, b and c are the conventional axes of the ideal rutile structure, as this cell deforms them. Where it shears them, values along a, b and c are along the three perpendicular directions that lie nearest to them. A mean is a third of the trace. A numerical range is for every force constant being 0.1 eV/Å² stiffer or softer, and a permittivity is given as over a value where a direction that carries a dipole is too flat to resolve. The permittivity between two fields is the change in electric displacement over the change in field, each applied to the relaxed cell. An axis's soft mode is the lowest transverse vibration that gives at least a tenth of the ions' permittivity along it, or else the one that gives most. Where several give about a tenth, a slight change in the forces can change which that is. Even with no strain, a film's plane can split equal vibrations, and so their share. A negative frequency is an imaginary one. A polar distortion is one that allows a polarisation which the ions on their ideal sites wouldn't, and may be only a dopant's off-centring. Shifts are from the nearest ideal sites, less the anions' mean shift. Their polarisation has no part from the electrons, and includes that of the atoms that move around a dopant or vacancy, which isn't ferroelectricity. Space groups hold within 0.012 Å, and coordinations are Hoppe's effective ones. A cell's framework is the bonds of the cations on Ti's sites, up to 1.3 times each one's mean length. The cell counts as its phase while it keeps most of the ideal framework's bonds, gains few others, and keeps roughly its shape, so it may be tilted, distorted, or rebuilt around a dopant.", "known_errors": ["Against measurements, where the first method is judged by marks that were set beforehand. In these checks alone, a cell with any polar distortion counts as having a 1/ε of 0, since none of the measured crystals is ferroelectric.", "1/ε of rutile, anatase, SnO₂ and GeO₂ at room temperature, in r²SCAN+rVV10, PBEsol and the LDA: 7 values are off by a mean 27%, 31% and 21%, or with signs −23%, −31% and −19% (mark 20%). That misses.", "1/ε of rutile, titanates and BaZrO₃ under 50 K, in r²SCAN+rVV10, PBEsol and the LDA: 6 values are off by a mean 32%, 49% and 31%, or with signs −27%, −49% and −2.7% (mark 20%). That misses.", "1/ε between undoped oxides or their axes, in r²SCAN+rVV10, PBEsol and the LDA: 20 changes are off by 23%, 24% and 26% of their mean size (mark 50%); the sign is right in 20, 20 and 20 of 20 (mark 80%). That passes. Scored again afterwards, with each polar cell's own permittivity: 20 changes are off by 24%, 26% and 26% of their mean size; the sign is right in 20, 19 and 20 of 20.", "Anatase's soft mode under strain, with no measurement on strained rutile, in r²SCAN+rVV10, PBEsol and the LDA: 3 changes are off by 113%, 121% and 62% of their mean size (mark 50%); the sign is right in 3, 3 and 3 of 3 (mark 100%). That misses.", "SrTiO₃'s permittivity between ±1 MV/cm at room temperature, from a fit that is probably extrapolated, and which of two directions in rutile a field lowers more, in r²SCAN+rVV10, PBEsol and the LDA: 1 value is off by 39%, 54% and 17%, or with signs 39%, 54% and 17% (mark 30%); the sign is right in 1, 1 and 1 of 1 (mark 100%). That misses.", "Undoped oxides' soft modes at room temperature, in r²SCAN+rVV10, PBEsol and the LDA: 11 values are off by a mean 17%, 27% and 15%, or with signs −14%, −27% and −9% (mark 15%). That misses.", "Lattice constants from rutile to RuO₂, IrO₂ and SnO₂, in r²SCAN+rVV10, PBEsol and the LDA: 6 changes are off by 10%, 17% and 16% of their mean size (mark 20%); the sign is right in 6, 6 and 6 of 6 (mark 100%). That passes.", "Undoped oxides' lattice constants at room temperature, in r²SCAN+rVV10, PBEsol and the LDA: 12 values are off by a mean 0.2%, 0.3% and 1.2%, or with signs −0.2%, −0.3% and −1.2% (mark 0.5%). That passes.", "Undoped oxides' optical permittivity, which for the first method is PBEsol's on its structure, in r²SCAN+rVV10, PBEsol and the LDA: 7 values are off by a mean 15%, 16% and 15%, or with signs 15%, 16% and 15% (mark 10%). That misses.", "Undoped oxides' gaps, mostly optical ones, in HSE06, the dielectric-dependent hybrid, r²SCAN+rVV10, PBEsol and the LDA: 18 values are off by a mean 8%, 6%, 29%, 42% and 40%, or with signs −2.6%, 3.0%, −29%, −42% and −40% (mark 10%); 11 changes are off by 38%, 20%, 38%, 48% and 43% of their mean size (mark 50%); the sign is right in 10, 11, 10, 9 and 10 of 11 (mark 80%). That passes.", "Undoped rutile TiO₂ is much too soft here. Its permittivity in r²SCAN+rVV10 is about 270 along a and 440 along c, against a measured 90 and 167 at room temperature, and 115 and 251 at 4 K (Samara and Peercy). So it probably turns polar too readily with strain or dopants. In PBEsol even the stress-free crystal distorts, by its vibration at (½, ½, ¼), which the real one doesn't.", "A ferroelectric cell's permittivity is that of one frozen domain. So a dopant or strain that makes it more polar can lower it here, and yet raise it at room temperature, by bringing the Curie point nearer. No such permittivity has a check against measurements.", "A finer k-mesh moved a soft mode's force constant by up to 0.1 eV/Å² in rutile, anatase and SrTiO₃, which is about 3% of a permittivity of 100, and 30% of one of 1,000. Equivalent axes can differ by as much. Four cases were repeated whole on finer meshes, which moved their gaps by under 1%.", "In the first 63 repeats in Quantum ESPRESSO, with other potentials, PBEsol's 1/ε differed by a median 3%. Soft crystals differed more: KTaO₃'s permittivity was about 330 here and 2,500 there, and BaO's 109 and 75.", "The learned potential slightly favours polar forms. Of the first 135 cells that were searched again from another seed, two ended lower, by 1 and 4 meV per formula unit. "], "static_permittivity_normal_to_the_film": {"r²SCAN+rVV10": 101, "PBEsol": 102, "LDA": 111}, "static_permittivity_along_a_b_c": {"r²SCAN+rVV10": [80.2, 92.0, 151], "PBEsol": [69.9, 77.3, 148], "LDA": [81.5, 93.0, 176]}, "mean_static_permittivity": {"r²SCAN+rVV10": 108, "PBEsol": 98.3, "LDA": 117}, "principal_static_permittivities": {"r²SCAN+rVV10": [68.1, 91.9, 163], "PBEsol": [62.5, 77.3, 155], "LDA": [66.0, 92.9, 192]}, "optical_permittivity_along_a_b_c": {"PBEsol on the r²SCAN+rVV10 structure": [6.09, 6.38, 8.24], "PBEsol": [5.98, 6.24, 8.13], "LDA": [6.2, 6.51, 8.4]}, "normal to the film": {"static_permittivity's_numerical_range": {"r²SCAN+rVV10": [98.3, 105], "PBEsol": [98.9, 106], "LDA": [107, 116]}, "permittivity_between_fields_of_±1_MV_per_cm": {"r²SCAN+rVV10": 103, "PBEsol": 104, "LDA": 113}, "polarisation_gained_in_each_field_uC_per_cm2": {"r²SCAN+rVV10": [8.99, 9.03], "PBEsol": [9.12, 9.13], "LDA": [9.87, 10.0]}, "energy_stored_in_each_field_J_per_cm3": {"r²SCAN+rVV10": [4.5, 4.53], "PBEsol": [4.58, 4.59], "LDA": [4.94, 5.03]}}, "soft_mode_along_a_b_c_per_cm": {"r²SCAN+rVV10": [113, 104, 113], "PBEsol": [117, 119, 151], "LDA": [118, 110, 118]}, "its_share_of_the_ions'_permittivity": {"r²SCAN+rVV10": [0.64, 0.15, 0.15], "PBEsol": [0.59, 0.53, 0.19], "LDA": [0.57, 0.17, 0.2]}, "the_cell's_lowest_and_highest_optical_vibration_per_cm": {"PBEsol": [68, 762]}, "gap_eV": {"r²SCAN+rVV10": 2.53, "PBEsol": 2.22, "LDA": 2.14, "HSE06": 3.71, "dielectric-dependent hybrid": 3.48}, "dielectric-dependent_hybrid's_share_of_exact_exchange": 0.145, "space_group": {"r²SCAN+rVV10": "P1, barely polar", "PBEsol": "P1, barely polar", "LDA": "P1, barely polar"}, "a_b_c_A": {"r²SCAN+rVV10": [4.656, 4.887, 2.919], "PBEsol": [4.674, 4.89, 2.907], "LDA": [4.62, 4.86, 2.886]}, "angles_deg": {"r²SCAN+rVV10": [90.0, 92.9, 90.0], "PBEsol": [90.0, 92.7, 90.0], "LDA": [90.0, 93.3, 90.0]}, "volume_per_formula_unit_A3": {"r²SCAN+rVV10": 33.17, "PBEsol": 33.19, "LDA": 32.34}, "mean_polar_shift_of_Ti_along_a_b_c_A": {"r²SCAN+rVV10": [0.002, 0.0, 0.003], "PBEsol": [0.001, -0.001, 0.003], "LDA": [0.001, -0.001, 0.003]}, "polarisation_of_the_ions'_shifts_by_formal_charges_uC_per_cm2": {"r²SCAN+rVV10": 0.6, "PBEsol": 0.7, "LDA": 0.7}, "as_a_film": {"normal_along_a_b_c": [0.54, 0.0, 0.84], "electrode's_a_c_A": {"r²SCAN+rVV10": [4.887, 2.772], "PBEsol": [4.89, 2.769], "LDA": [4.86, 2.755]}, "strain_of_a_c_that_sets_the_plane_percent": {"r²SCAN+rVV10": [6.62, -6.06], "PBEsol": [6.46, -5.8], "LDA": [6.77, -5.62]}, "mean_stress_in_the_plane_GPa": {"r²SCAN+rVV10": 11.6, "PBEsol": 9.9, "LDA": 12.8}, "energy_over_the_stress-free_cell_meV_per_formula_unit": {"r²SCAN+rVV10": 135.2, "PBEsol": 114.8, "LDA": 149.9}}, "what_explains_them_in_r²SCAN+rVV10": {"by_element": {"Ti": {"mean_bond_A": 1.945, "shortest_bond_A": 1.844, "coordination": 5.2, "largest_shift_A": 0.2, "mean_PBEsol_born_charge_along_a_b_c_e": [5.06, 5.39, 7.36]}, "O": {"largest_shift_A": 0.09, "mean_PBEsol_born_charge_along_a_b_c_e": [-2.53, -2.7, -3.68]}}, "framework's_bonds": {"ideal": 48, "lost": 0, "new": 0}, "valence_edge": {"over_the_mean_potential_at_the_oxygen_cores_eV": 122.55, "elements'_shares": {"O": 0.94, "Ti": 0.06}}, "conduction_edge": {"over_the_mean_potential_at_the_oxygen_cores_eV": 125.08, "elements'_shares": {"Ti": 0.95, "O": 0.05}}}, "changes": {"from": "rutile TiO₂, as a (101) film at 0% biaxial strain", "1000 over the static permittivity normal to the film": {"r²SCAN+rVV10": 7.3, "PBEsol": 8.4, "LDA": 5.6, "methods_agree_on_the_sign": "yes"}, "1000 over the mean static permittivity": {"r²SCAN+rVV10": 6.2, "PBEsol": 8.1, "LDA": 4.5, "methods_agree_on_the_sign": "yes"}, "the permittivity between fields of ±1 MV/cm normal to the film": {"r²SCAN+rVV10": -170.0, "PBEsol": -262.0, "LDA": -125.0, "methods_agree_on_the_sign": "yes"}, "the gap, in eV": {"r²SCAN+rVV10": 0.32, "PBEsol": 0.35, "LDA": 0.3, "HSE06": 0.31, "dielectric-dependent hybrid": 0.48, "methods_agree_on_the_sign": "yes"}}, "r²SCAN+rVV10_structure": {"cell_A": [[4.654, 4.888, 0.138], [4.654, -4.886, 0.138], [-4.186, -0.003, -5.958]], "fractional_positions": {"Ti": "0.3956 0.8958 0.7504; 0.1314 0.5973 0.2498; 0.8547 0.3542 0.7499; 0.2205 0.2462 0.5007; 0.6178 0.1525 0.2484; 0.0163 0.9779 0.9982; 0.7790 0.7547 0.4999; 0.4840 0.5212 0.0000", "O": "0.3673 0.1817 0.7511; 0.3783 0.5632 0.7449; 0.0561 0.7444 0.5013; 0.4358 0.7551 0.4946; 0.1326 0.3183 0.2487; 0.1173 0.9399 0.2559; 0.1944 0.5058 0.9988; 0.8811 0.0650 0.7455; 0.8723 0.6866 0.7551; 0.5640 0.2428 0.5052; 0.9407 0.2563 0.4959; 0.6213 0.4333 0.2545; 0.3088 0.9972 0.0053; 0.6872 0.0080 0.9959; 0.6306 0.8113 0.2455; 0.8129 0.4911 0.0046"}}, "run_times": ["a search with the learned potential PET-MAD, 3 runs (12 to 24 atoms): 47 to 120 s each on 16 vCPUs (AMD EPYC).", "PBEsol relaxation in VASP, 9 runs (12 to 24 atoms): 222 to 577 s each on 16 vCPUs (AMD EPYC, Intel Xeon).", "PBEsol forces on displaced atoms in VASP, 20 runs (24 atoms): 512 to 1,199 s each on 16 vCPUs (AMD EPYC, Intel Xeon).", "r²SCAN+rVV10 relaxation in VASP, 3 runs (12 to 24 atoms): 807 to 1,492 s each on 16 vCPUs (AMD EPYC).", "PBEsol permittivity and Born charges by perturbation theory in VASP, 3 runs (24 atoms): 1,113 to 1,505 s each on 16 vCPUs (AMD EPYC).", "r²SCAN+rVV10 forces on displaced atoms in VASP, 9 runs (24 atoms): 664 to 1,073 s each on 16 vCPUs (AMD EPYC, Intel Xeon).", "r²SCAN+rVV10 relaxation under constant forces in VASP, 2 runs (24 atoms): 1,567 to 2,344 s each on 16 vCPUs (AMD EPYC, Intel Xeon).", "r²SCAN+rVV10 levels on a fine mesh in VASP (24 atoms): 452 s on 16 vCPUs (AMD EPYC).", "PBEsol relaxation under constant forces in VASP, 2 runs (24 atoms): 278 to 1,006 s each on 16 vCPUs (AMD EPYC, Intel Xeon).", "PBEsol levels on a fine mesh in VASP, 3 runs (24 atoms): 231 to 361 s each on 16 vCPUs (AMD EPYC).", "LDA relaxation in VASP, 3 runs (12 to 24 atoms): 205 to 877 s each on 16 vCPUs (AMD EPYC, Intel Xeon).", "LDA forces on displaced atoms in VASP, 3 runs (24 atoms): 286 to 946 s each on 16 vCPUs (AMD EPYC, Intel Xeon).", "LDA permittivity and Born charges by perturbation theory in VASP (24 atoms): 1,090 s on 16 vCPUs (AMD EPYC).", "LDA relaxation under constant forces in VASP, 2 runs (24 atoms): 197 to 415 s each on 16 vCPUs (AMD EPYC, Intel Xeon).", "LDA levels on a fine mesh in VASP (24 atoms): 150 s on 16 vCPUs (AMD EPYC).", "HSE06 single point in VASP, 2 runs (24 atoms): 499 to 667 s each on 32 vCPUs (AMD EPYC, Intel Xeon).", "dielectric-dependent hybrid single point in VASP (24 atoms): 338 s on 32 vCPUs (AMD EPYC)."]}